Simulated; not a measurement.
{"formula": "LuAgPb", "space_group": "P-62m", "property": "surface energy and work function", "of": {"face": "(0 0 0 1)", "terminations": ["Ag3Pb2, with Lu3Pb at 2.24 Å beneath it as cut", "Lu3Pb, with Ag3Pb2 at 2.24 Å beneath it as cut"]}, "method": {"name": "r²SCAN on a slab", "program": "dft", "known_error": "In our r²SCAN tests, work functions were 0.2 eV too low on average and up to 0.7 (37 faces of 16 crystals), and five elements' mean surface energies within 21% of measurement; compounds' are untested."}, "notes": ["The surface stress is rough: in our test on one face of a metal, it went from 0.8 to 1.9 N/m with the mesh and the thickness.", "The cut breaks 19.0 Lu–Ag (3.28 to 3.56 Å), 12.7 Lu–Pb (3.14 Å) and 6.3 Ag–Pb (2.89 Å) bonds per nm², for the two new faces together.", "The slab's two sides differ, so its energy and stress are their means, and any pair of numbers is in the order of the terminations.", "The slab is bare and stoichiometric. A learned potential (PET-OMat) chose its cut and starting positions, from which r²SCAN relaxed it, with its middle held. A reconstruction may have been missed, and no other thickness was tried.", "The values leave out spin–orbit coupling.", "The remaining notes are on the crystal's structure and ground state.", "A real form can lie above another if it is made at high pressure or temperature. DFT can also misrank two forms, as r²SCAN puts rutile above anatase, and hcp Co above bcc."], "caution": "The crystal's structure or ground state is in some doubt; see the notes after the results.", "values": {"mean_surface_energy_J_per_m2": 1.18, "work_function_eV": [4.59, 3.88], "mean_tensile_surface_stress_averaged_over_directions_N_per_m": 1.6, "outer_atoms_move_out_from_slab_middle_A": [{"Ag": -0.28, "Pb": 0.43}, {"Lu": -0.1, "Pb": 0.53}]}, "structure": {"cell": {"a": 7.399, "c": 4.48}, "sites": [["Lu", "3f", 0.43, 0, 0], ["Ag", "3g", 0.7536, 0, 0.5], ["Pb", "1a", 0, 0, 0], ["Pb", "2d", "1/3", "2/3", 0.5]], "relaxed_in": "r²SCAN", "starting_structure": "a calculated one from the Materials Project", "slab": {"atoms": 27, "thickness_A": 13.4, "surface_cell": {"a": 7.4, "b": 7.4, "gamma": 120.0}}}, "ground_state": {"method": "r²SCAN", "program": "dft", "energy_above_hull_meV_per_atom": 20, "magnetic_order": "none"}, "notes_on_the_results": {"notes": ["The remaining notes are on the crystal's structure and ground state.", "The crystal lies 20 meV per atom above another structure of this formula, one built by analogy with a form of HoAgPb, in space group P6_3mc."]}, "run_times": {"this_property": ["The learned potential PET-OMat, first guess at the structure, which DFT may not use (9 atoms): 7 s on 4 vCPUs (AMD EPYC).", "The learned potential PET-OMat, screening and relaxations of candidate slabs, 4 runs (at most 112 atoms): from 21 s (1 face) to 7.2 min (11 faces) on 16 vCPUs, summing to 12 min.", "r²SCAN relaxation in a fixed cell, 6 runs (cell with vacuum): from 49 s (18 atoms, 45 k-points, 5 steps) to 19 min (72 atoms, 15 k-points, 8 steps) on 16 vCPUs (Intel Xeon), summing to 29 min.", "r²SCAN single point, 8 runs: from 43 s (27 atoms, 64 k-points, cell with vacuum) to 14 min (72 atoms, 28 k-points, cell with vacuum) on 16 vCPUs (Intel Xeon), summing to 30 min.", "r²SCAN single point, 3 runs (9 atoms): from 53 s (960 k-points) to 4.2 min (1,127 k-points) on 4 vCPUs (Intel Xeon), summing to 9.1 min.", "Together these used 19 vCPU-hours.", "These runs were for 6 cuts of its faces together."]}}